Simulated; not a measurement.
{"material": "amorphous SiO₂/largely crystalline HfO₂ with an oxide layer of 50% Ga and 50% V", "family": "dipole layers between amorphous silica and largely crystalline hafnia", "design": {"dopant": "V", "codopant": "Ga", "share": 50}, "added_cations_1e14_per_cm2": {"Ga": 3.63, "V": 3.63}, "method": "Learned potentials made this structure. NEP89 quenched the two films, and PET-MAD relaxed them, and then, with every mass set to 25 u, melted the middle of the stack at 5000 K, held it at 3200 K for 4.5 ps, cooled it to 1400 K in 9 ps and then to 100 K, and relaxed it. r²SCAN at 500 eV (PAW, Γ point, dipole correction) then relaxed it for up to 12 steps, towards 0.12 eV/Å. Atoms tagged 0 stayed where the potentials put them, and those tagged 2 moved as one body. The undoped stacks' and crystalline oxides' values were calculated beforehand in the DFT code, with the same PAW files. A threshold shift is the vacuum step of a blank, which is the same stack with a layer of HfO₂, less this stack's.", "check_against_measurements": "This method missed its check: for six elements, differences between mean shifts were 0.32 V off, where 0.25 was allowed and predicting no change gives 0.44. That supports a large change's direction, and not its size. The other quantities are unchecked. No measured shift was compared for Ga. No measured shift was compared for V.", "limits": "There is no silicon channel, gate metal or fixed charge, and the layer was put at the interface by hand. The potentials have no explicit long-range electrostatics. PET-MAD's energies favour large dipoles more than r²SCAN's do, so it probably exaggerates differences between layers. The slab's free faces can set its gap. The melt's height is fixed by an assumed volume for each oxide, which the added thickness mostly repeats.", "note": "This is one small glass. Its step scatters from glass to glass by 0.6 to 1.2 V, depending on the layer, so only the mean of many is a prediction. A state's shares are as the DFT code divides it among the atoms, and another division would give other shares.", "zero_of_the_shifts": "The blank only adds HfO₂ to HfO₂, which should shift nothing, yet its vacuum step lies 0.26 ± 0.05 V from that of the stack with no layer, for an unknown cause. So the zero of these shifts is unsure by about that much, and those from the blank were mostly more negative than the measured ones. This layer's mean shift is negative from the blank and positive from the stack with no layer, so the calculation doesn't show which way it moves a threshold.", "threshold_shift_of_all_cells_V": {"mean": -0.063, "standard_error": 0.073, "cells": 124, "mean_from_the_stack_with_no_layer": 0.216}, "r2SCAN": {"vacuum_step_hafnia_less_silica_eV": -1.581, "slab_gap_eV": 2.15, "highest_filled_state_shares": {"O": 0.94, "Si": 0.0, "Hf": 0.05, "V": 0.0, "Ga": 0.0}, "lowest_empty_state_shares": {"O": 0.26, "Si": 0.0, "Hf": 0.02, "V": 0.69, "Ga": 0.02}, "threshold_shift_V": 0.63, "largest_force_left_eV_per_angstrom": 0.103, "dopants": {"Ga": {"effective_coordination_number": 4.06, "oxygen_bond_angstrom": 1.865, "share_of_its_oxygens_on_Si": 0.44, "share_of_its_oxygens_on_Hf": 0.31}, "V": {"effective_coordination_number": 3.68, "oxygen_bond_angstrom": 1.717, "share_of_its_oxygens_on_Si": 0.06, "share_of_its_oxygens_on_Hf": 0.69}}, "Si_O_Si_bridges": 44, "oxygens_on_one_Si": 8, "O_O_bonds": 0}, "structure_from_the_learned_potentials": {"cell_angstrom": [10.5, 10.5, 29.0], "elements": "O O O O Si O O Si O O O Si O O Si O O Si O O O O O O O O O O Si O Si O Si O O Si O Si O O O O Si O Si O O Si O O Si Si Si O O Si O O O O O Si Si O Si Si O Si Si Si O O O O O O O O O O Hf Hf Hf Hf Hf O Hf O O Hf Hf O O O O O O O O Hf O O O Hf Hf O Hf O O Hf Hf O Hf O O Hf O O O O O O Hf O O Hf Hf Hf O O Hf Hf Hf O Hf O O O O O O O O O V O O Ga O O O O Ga O O O O O O V Ga O V Ga V O O O", "tags": "010000101011000010001100101101100111011101101010101010001111111000110110212121212221211122121222221122121221111222212111122112112111222211111221111111111111111111111111", "positions_angstrom": [[1.927, 1.31, 7.496], [8.684, 6.692, 12.032], [3.949, 4.829, 5.725], [0.362, 1.265, 5.375], [1.901, 1.433, 5.863], [4.692, 8.739, 5.24], [6.053, 6.388, 12.215], [2.369, 4.428, 5.855], [10.135, 3.345, 11.646], [0.579, 6.617, 7.298], [6.166, 6.42, 16.777], [5.188, 5.304, 11.369], [9.398, 4.539, 7.076], [5.057, 4.369, 7.925], [8.849, 8.543, 5.92], [2.846, 0.21, 5.348], [2.854, 3.539, 16.73], [0.757, 1.27, 8.612], [10.086, 7.746, 5.199], [2.122, 8.178, 5.72], [8.83, 1.014, 10.685], [9.925, 7.541, 9.541], [7.41, 8.107, 5.287], [7.438, 3.297, 8.301], [3.422, 7.804, 11.996], [5.612, 6.641, 6.534], [4.75, 8.173, 9.6], [5.319, 9.718, 13.831], [5.364, 5.053, 6.494], [0.607, 5.829, 11.875], [3.422, 3.162, 11.719], [6.166, 9.104, 7.359], [8.04, 3.655, 6.824], [2.194, 3.956, 10.991], [0.19, 4.849, 9.422], [8.386, 7.682, 8.975], [9.86, 1.13, 7.808], [10.17, 1.768, 11.201], [4.342, 2.268, 10.676], [0.733, 2.065, 9.957], [2.357, 2.89, 5.301], [7.777, 8.98, 9.873], [7.458, 6.29, 13.023], [6.804, 4.389, 6.013], [0.663, 4.478, 10.955], [1.598, 4.3, 7.31], [2.097, 7.767, 9.713], [5.981, 8.136, 6.051], [6.324, 0.383, 11.242], [1.528, 5.65, 5.1], [4.843, 0.712, 10.597], [9.491, 1.085, 6.22], [6.552, 4.632, 8.871], [8.904, 10.156, 5.769], [3.611, 9.394, 7.546], [0.962, 7.053, 5.781], [4.442, 4.262, 12.345], [0.336, 8.53, 11.518], [7.466, 6.211, 8.846], [0.778, 10.085, 9.273], [6.228, 4.476, 10.421], [7.801, 10.222, 11.025], [3.531, 7.481, 10.447], [8.875, 8.168, 7.494], [4.966, 9.235, 8.438], [0.256, 5.11, 7.814], [4.07, 5.945, 10.388], [10.244, 7.126, 12.304], [3.306, 9.262, 5.947], [0.68, 8.572, 9.872], [5.076, 0.228, 9.075], [8.444, 2.309, 6.0], [2.524, 6.568, 23.838], [2.746, 0.014, 20.195], [2.52, 1.319, 23.841], [3.614, 10.389, 11.291], [6.022, 9.008, 23.897], [8.371, 0.546, 17.938], [4.269, 1.358, 21.887], [6.18, 7.903, 19.66], [9.523, 5.197, 22.367], [4.272, 2.612, 23.471], [0.773, 7.86, 23.468], [6.187, 4.484, 17.968], [7.771, 7.861, 23.468], [5.155, 1.375, 15.575], [8.057, 6.803, 16.234], [9.309, 0.029, 20.241], [7.771, 1.361, 21.886], [0.772, 2.61, 23.469], [9.298, 1.076, 16.22], [2.523, 9.009, 23.9], [10.394, 10.377, 14.872], [0.774, 4.082, 22.08], [0.768, 1.36, 21.885], [2.523, 3.76, 23.898], [9.521, 6.565, 23.839], [7.77, 6.611, 21.884], [2.759, 2.984, 19.843], [2.353, 9.731, 18.4], [6.02, 6.567, 23.838], [9.522, 3.756, 23.892], [0.965, 8.295, 18.814], [2.525, 10.447, 22.372], [0.549, 6.555, 19.802], [6.022, 1.318, 23.841], [6.022, 5.197, 22.368], [10.313, 7.84, 13.756], [9.438, 5.324, 20.279], [9.654, 9.411, 18.587], [4.146, 1.564, 19.731], [7.772, 9.334, 22.081], [6.022, 10.447, 22.371], [9.523, 9.005, 23.892], [6.023, 3.759, 23.895], [7.881, 1.417, 19.746], [4.27, 6.608, 21.882], [9.178, 5.228, 15.529], [6.01, 5.351, 20.076], [0.644, 4.971, 18.459], [7.445, 7.157, 14.375], [4.272, 4.082, 22.081], [4.272, 7.859, 23.469], [9.811, 2.706, 19.818], [7.632, 3.292, 18.921], [7.773, 2.612, 23.469], [4.525, 7.558, 16.662], [2.632, 4.331, 18.481], [4.272, 9.332, 22.082], [2.52, 5.895, 20.13], [7.731, 6.696, 19.809], [4.496, 6.855, 19.816], [9.524, 10.447, 22.369], [0.776, 9.333, 22.082], [2.523, 5.197, 22.368], [7.772, 4.083, 22.08], [6.041, 0.716, 20.108], [8.126, 5.606, 18.091], [9.694, 2.927, 17.264], [9.339, 7.84, 19.884], [2.239, 1.186, 15.55], [9.523, 1.315, 23.841], [0.771, 6.608, 21.884], [8.748, 8.343, 17.176], [8.181, 3.984, 14.952], [5.604, 9.225, 16.451], [9.015, 2.513, 14.769], [3.925, 8.517, 13.518], [4.982, 2.972, 18.369], [2.817, 2.217, 12.866], [2.522, 9.091, 16.344], [3.93, 7.33, 14.874], [3.736, 2.005, 16.533], [3.703, 8.215, 18.504], [7.609, 4.676, 13.447], [0.497, 0.02, 17.408], [3.59, 0.773, 17.914], [4.236, 5.675, 18.107], [8.338, 9.68, 12.44], [9.49, 3.831, 18.693], [9.987, 9.612, 13.162], [6.926, 3.847, 16.117], [1.659, 10.18, 15.355], [2.343, 0.555, 12.392], [5.975, 10.407, 15.254], [7.662, 0.239, 15.304], [2.356, 9.746, 13.761], [0.431, 0.703, 12.235]]}, "structure_after_r2SCAN": {"cell_angstrom": [10.5, 10.5, 29.0], "elements": "O O O O Si O O Si O O O Si O O Si O O Si O O O O O O O O O O Si O Si O Si O O Si O Si O O O O Si O Si O O Si O O Si Si Si O O Si O O O O O Si Si O Si Si O Si Si Si O O O O O O O O O O Hf Hf Hf Hf Hf O Hf O O Hf Hf O O O O O O O O Hf O O O Hf Hf O Hf O O Hf Hf O Hf O O Hf O O O O O O Hf O O Hf Hf Hf O O Hf Hf Hf O Hf O O O O O O O O O V O O Ga O O O O Ga O O O O O O V Ga O V Ga V O O O", "tags": "010000101011000010001100101101100111011101101010101010001111111000110110212121212221211122121222221122121221111222212111122112112111222211111221111111111111111111111111", "positions_angstrom": [[1.927, 1.31, 7.496], [8.671, 6.747, 12.022], [3.949, 4.829, 5.725], [0.362, 1.265, 5.375], [1.901, 1.433, 5.863], [4.692, 8.739, 5.24], [6.036, 6.427, 12.16], [2.369, 4.428, 5.855], [10.108, 3.363, 11.622], [0.579, 6.617, 7.298], [6.084, 6.529, 16.798], [5.177, 5.318, 11.341], [9.398, 4.539, 7.076], [5.057, 4.369, 7.925], [8.849, 8.543, 5.92], [2.846, 0.21, 5.348], [2.671, 3.573, 16.694], [0.757, 1.27, 8.612], [10.086, 7.746, 5.199], [2.122, 8.178, 5.72], [8.831, 1.028, 10.657], [9.918, 7.556, 9.544], [7.41, 8.107, 5.287], [7.438, 3.297, 8.301], [3.4, 7.79, 11.976], [5.612, 6.641, 6.534], [4.748, 8.172, 9.598], [5.25, 9.782, 13.81], [5.364, 5.053, 6.494], [0.58, 5.846, 11.878], [3.414, 3.186, 11.724], [6.166, 9.104, 7.359], [8.04, 3.655, 6.824], [2.175, 3.974, 11.01], [0.186, 4.862, 9.421], [8.38, 7.688, 8.974], [9.86, 1.13, 7.808], [10.161, 1.789, 11.178], [4.319, 2.278, 10.682], [0.746, 2.073, 9.951], [2.357, 2.89, 5.301], [7.765, 8.99, 9.861], [7.428, 6.343, 12.986], [6.804, 4.389, 6.013], [0.646, 4.498, 10.956], [1.598, 4.3, 7.31], [2.088, 7.77, 9.692], [5.981, 8.136, 6.051], [6.329, 0.41, 11.23], [1.528, 5.65, 5.1], [4.842, 0.726, 10.607], [9.491, 1.085, 6.22], [6.554, 4.635, 8.864], [8.904, 10.156, 5.769], [3.611, 9.394, 7.546], [0.962, 7.053, 5.781], [4.437, 4.29, 12.337], [0.346, 8.548, 11.51], [7.462, 6.218, 8.848], [0.782, 10.094, 9.272], [6.22, 4.475, 10.411], [7.799, 10.24, 11.005], [3.519, 7.478, 10.426], [8.875, 8.168, 7.494], [4.966, 9.235, 8.438], [0.256, 5.11, 7.814], [4.054, 5.941, 10.355], [10.237, 7.157, 12.302], [3.306, 9.262, 5.947], [0.678, 8.58, 9.865], [5.061, 0.225, 9.087], [8.444, 2.309, 6.0], [2.397, 6.647, 23.807], [2.637, 0.102, 20.16], [2.393, 1.398, 23.81], [3.627, 10.402, 11.332], [5.895, 9.087, 23.865], [8.297, 0.631, 17.902], [4.142, 1.437, 21.855], [6.047, 7.948, 19.667], [9.396, 5.276, 22.335], [4.145, 2.691, 23.44], [0.646, 7.939, 23.437], [6.074, 4.559, 17.896], [7.644, 7.94, 23.437], [5.082, 1.44, 15.551], [7.977, 6.86, 16.21], [9.182, 0.095, 20.212], [7.644, 1.44, 21.855], [0.645, 2.689, 23.438], [9.222, 1.12, 16.161], [2.396, 9.088, 23.869], [10.346, 10.446, 14.826], [0.647, 4.161, 22.049], [0.641, 1.439, 21.853], [2.396, 3.839, 23.867], [9.394, 6.644, 23.807], [7.642, 6.69, 21.852], [2.726, 3.109, 19.777], [2.249, 9.792, 18.369], [5.893, 6.646, 23.807], [9.395, 3.835, 23.86], [0.858, 8.384, 18.845], [2.398, 10.526, 22.34], [0.416, 6.635, 19.78], [5.895, 1.398, 23.81], [5.895, 5.276, 22.336], [10.309, 7.878, 13.748], [9.306, 5.41, 20.262], [9.55, 9.487, 18.552], [4.034, 1.616, 19.687], [7.645, 9.413, 22.049], [5.895, 10.526, 22.34], [9.396, 9.084, 23.861], [5.896, 3.838, 23.864], [7.783, 1.496, 19.702], [4.143, 6.688, 21.85], [9.134, 5.295, 15.517], [5.88, 5.397, 20.018], [0.491, 5.061, 18.425], [7.384, 7.197, 14.347], [4.145, 4.161, 22.05], [4.145, 7.938, 23.437], [9.655, 2.8, 19.787], [7.486, 3.365, 18.866], [7.646, 2.691, 23.438], [4.424, 7.645, 16.649], [2.471, 4.425, 18.407], [4.145, 9.411, 22.051], [2.388, 5.964, 20.092], [7.605, 6.752, 19.784], [4.364, 6.897, 19.783], [9.397, 10.526, 22.338], [0.649, 9.412, 22.051], [2.396, 5.276, 22.337], [7.645, 4.162, 22.048], [5.929, 0.821, 20.063], [8.042, 5.653, 18.055], [9.576, 3.004, 17.234], [9.194, 7.915, 19.825], [2.231, 1.209, 15.542], [9.395, 1.394, 23.81], [0.644, 6.687, 21.853], [8.694, 8.41, 17.109], [8.146, 4.056, 14.919], [5.515, 9.306, 16.428], [8.959, 2.572, 14.738], [3.862, 8.577, 13.473], [4.887, 2.98, 18.164], [2.82, 2.249, 12.884], [2.452, 9.125, 16.33], [3.9, 7.415, 14.848], [3.734, 2.131, 16.587], [3.595, 8.279, 18.497], [7.587, 4.732, 13.41], [0.421, 0.065, 17.359], [3.49, 0.816, 17.885], [4.106, 5.726, 18.05], [8.339, 9.705, 12.42], [9.341, 3.917, 18.636], [9.992, 9.645, 13.125], [6.856, 3.971, 16.054], [1.604, 10.234, 15.342], [2.333, 0.603, 12.392], [5.897, 10.479, 15.228], [7.593, 0.286, 15.274], [2.292, 9.776, 13.739], [0.426, 0.735, 12.214]]}, "run_times": ["melt and quench of 2 cells with the learned potential PET-MAD, 64 runs (168 atoms): 2,579 to 6,578 s each on 4 vCPUs (AMD EPYC, Intel Xeon).", "r²SCAN relaxation, 128 runs (168 atoms): 126 to 1,663 s each on 16 vCPUs (AMD EPYC, Intel Xeon).", "HSE06 single point, 4 runs (168 atoms): 616 to 1,709 s each on 16 vCPUs (AMD EPYC, Intel Xeon)."]}